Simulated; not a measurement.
{"formula": "ZnBeS2", "space_group": "Pmc2_1", "property": "Pockels effect", "method": {"name": "r²SCAN perturbation theory for χ⁽²⁾, the Raman tensors, the Born charges and the vibrations at Γ, in a clamped cell at 0 K and at low optical frequency", "program": "The DFT code, with our own scripts for combining those by Veithen, Gonze and Ghosez's formula", "known_error": "In our tests on ten bulk crystals with gaps over 1.5 eV in r²SCAN, a main entry was typically 16% from the measured one and 0.6 to 1.3 times it, but three or four times off against films of AlN and GaN, and other entries were rougher."}, "notes": ["r is in Voigt's notation, with x, y and z along a, b and c. Symmetry gives the entries that aren't listed, and all change sign in the inverted crystal.", "Each largest value is over all polarisations of the light and directions of the field. The field's sense, which isn't given, is the one that makes r positive, and its parts' signs follow that.", "A field E changes the refractive index n by −n³rE/2.", "The remaining notes are on the crystal's structure and ground state.", "The gap in r²SCAN is typically 20 to 30% too narrow, by our tests."], "structure": {"cell": {"a": 3.6, "b": 6.298, "c": 5.957}, "sites": [["Zn", "2a", 0, 0.1714, 0], ["Be", "2b", 0.5, 0.34, 0.4966], ["S", "2a", 0, 0.1832, 0.3898], ["S", "2b", 0.5, 0.3544, 0.8529]], "relaxed_in": "r²SCAN", "starting_structure": "a calculated one from the Alexandria database"}, "values": {"largest_r_pm_per_V": 0.89, "largest_n3r_pm_per_V": 10.8, "largest_n3r_over_the_permittivity_along_the_field_pm_per_V": 1.32, "of_the_largest_r": {"light_polarised": "along c", "field": "along c", "electrons_part_pm_per_V": 1.1, "ions_part_pm_per_V": -0.22, "clamped_permittivity_along_the_field": 8.18, "vibrations_that_give_most": [{"frequency_cm-1": 191, "part_pm_per_V": 0.34, "kinetic_energy": "50% on S, 37% on Zn and 13% on Be"}, {"frequency_cm-1": 322, "part_pm_per_V": -0.21, "kinetic_energy": "94% on S"}, {"frequency_cm-1": 535, "part_pm_per_V": -0.21, "kinetic_energy": "89% on Be and 11% on S"}]}, "r_pm_per_V": {"r33": -0.89, "r23": 0.51, "r42": 0.44, "r51": 0.35, "r13": 0.2}, "electrons_parts_pm_per_V": {"r33": -1.1, "r23": 0.47, "r42": 0.46, "r51": 0.3, "r13": 0.31}, "ions_parts_pm_per_V": {"r33": 0.22, "r23": 0.04, "r42": -0.02, "r51": 0.04, "r13": -0.11}, "refractive_indices_for_light_polarised": {"along a": 2.26, "along b": 2.285, "along c": 2.298}}, "ground_state": {"method": "r²SCAN", "program": "dft", "energy_above_hull_meV_per_atom": 26, "magnetic_order": "none"}, "notes_on_the_results": {"notes": ["The electrons' response keeps r²SCAN's own gap, which is about 3.9 eV on its k-mesh, though a mesh can miss the band edges. The cell is clamped, as above its acoustic resonances, so the part that a piezoelectric strain adds is left out.", "The product n³r is largest for about the same light and field as r.", "The ratio of n³r to the clamped permittivity along the field is largest for about the same light and field as r."]}, "run_times": {"this_property": ["r²SCAN DFPT Raman tensors and χ⁽²⁾ with their ground state (8 atoms, 45 k-points, 140-point k-mesh for the density and further k-points of its own for the field's response): 48 s on 16 vCPUs (Intel Xeon).", "r²SCAN DFPT Γ-point phonons, permittivity and Born charges with their ground state (8 atoms, 72 k-points, further k-points of its own for the field's response): 22 s on 16 vCPUs (Intel Xeon).", "Together these used 19 vCPU-minutes."]}}